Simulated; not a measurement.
{"formula": "Ba3Ga2Al2", "space_group": "Immm", "property": "relaxed structure and formation energy", "method": {"name": "r²SCAN", "program": "dft", "known_error": "On alloys and other crystals with few anions or none in our tests, it missed measured formation enthalpies by 0.05 eV per atom and volumes by 1.5% on average. Its competing phases and elements may have used any of our builds. Put on one zero, their energies agreed within 0.13 meV per atom in nine of ten, but about one magnetic run in fifty ended in another state."}, "notes": ["A learned potential took the relaxation's first steps, and DFT finished it. No distortion of lower symmetry was looked for, except any that an order of spins or orbitals brings, so the crystal may be unstable against one.", "The hull is built from a list of measured and predicted phases of these elements, in the same method. Most of those were relaxed by a learned potential and then loosely by DFT, which in a few left the potential's cell as it was.", "The states at the Fermi level are averaged over about 0.1 eV.", "A label such as Ba1 counts that element's sites, in the structure's order.", "The formation energy is relative to bcc Ba, α-Ga and fcc Al.", "Our list of phases has no other structure of this formula, so none was compared."], "caution": "Some of these results are doubtful; see the notes after them.", "values": {"formation_energy_eV_per_atom": -0.375, "energy_above_hull_meV_per_atom": 51, "cohesive_energy_eV_per_atom": 3.09, "band_gap_eV": 0.0, "states_at_fermi_level_per_eV_per_atom": 0.82, "unenhanced_sommerfeld_coefficient_mJ_per_K2_per_mol_of_atoms": 1.92, "density_g_per_cm3": 4.25, "volume_Å3_per_atom": 33.77, "magnetic_order": "ferromagnetic", "kind_of_order_is_decided_in_this_method": false, "net_moment_μB_per_formula_unit": 0.22, "dimensions_of_bonding": 3, "is_polar": false, "nearest_neighbours_Å": {"Ga–Al": 2.59, "Ba–Al": 3.52, "Ba–Ga": 3.61}, "neighbours": {"Ba1": "4 Ga at 3.69 Å, 8 Al at 3.70 Å and 6 Ba (4 at 4.35 and 2 at 4.50 Å)", "Ba2": "2 Al at 3.52 Å, 5 Ga (4 at 3.61 and 1 at 3.75 Å) and 8 Ba (6 at 4.35 and 2 at 4.50 Å)", "Ga": "2 Al at 2.59 Å (121° apart) and 7 Ba (4 at 3.61, 2 at 3.69 and 1 at 3.75 Å)", "Al": "2 Ga at 2.59 Å, 1 Al at 2.70 Å and 6 Ba (2 at 3.52 and 4 at 3.70 Å)"}, "lowest_mixture_of_other_formulas": [{"formula": "Ba3Ga2Al3", "space_group": "P6_3/mmc", "share_of_atoms": 0.49, "formation_energy_eV_per_atom": -0.426, "structure_is_from": "the Materials Project"}, {"formula": "Ba4Ga2Al3", "space_group": "P6_3/mmc", "share_of_atoms": 0.306, "formation_energy_eV_per_atom": -0.398, "structure_is_from": "our own calculations"}, {"formula": "Ba8Ga7", "space_group": "P2_13", "share_of_atoms": 0.204, "formation_energy_eV_per_atom": -0.468, "structure_is_from": "the Materials Project"}], "energy_above_that_mixture_meV_per_atom": 51}, "structure": {"cell": {"a": 4.502, "b": 5.2, "c": 20.196}, "sites": [["Ba", "2a", 0, 0, 0], ["Ba", "4j", 0.5, 0, 0.1842], ["Ga", "4j", 0.5, 0, 0.37], ["Al", "4i", 0, 0, 0.4331]], "relaxed_in": "r²SCAN", "before_relaxation": {"source": "a calculated one from the Alexandria database", "space_group": "Immm", "cell": {"a": 4.527, "b": 5.192, "c": 20.313}, "sites": [["Ba", "2a", 0, 0, 0], ["Ba", "4j", 0.5, 0, 0.1842], ["Ga", "4j", 0.5, 0, 0.3698], ["Al", "4i", 0, 0, 0.4336]]}}, "notes_on_the_results": {"notes": ["The magnetic order is undecided, since no order with opposed spins was tried. DFT often gives a metal weak moments that the real one lacks, so this one's may not be real."]}, "run_times": {"relaxation_and_ground_state": ["The learned potential PET-MAD, first guess at the structure, which DFT may not use (7 atoms): 12 s on 4 vCPUs (AMD EPYC).", "r²SCAN single point, 4 runs (7 atoms): from 7 s (128 k-points, light settings) to 20 s (128 k-points, spin-polarised, light settings) on 4 vCPUs (AMD EPYC), summing to 52 s.", "r²SCAN single point (7 atoms, 392 k-points, spin-polarised): 14 s on 16 vCPUs (AMD EPYC).", "r²SCAN relaxation (7 atoms, 160 k-points, spin-polarised, 6 steps): 20 s on 16 vCPUs (AMD EPYC).", "r²SCAN single point with band energies (7 atoms, 392 k-points, bands at 220 k-points, spin-polarised): 29 s on 16 vCPUs (AMD EPYC).", "Together these used 21 vCPU-minutes."]}}